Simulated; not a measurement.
{"series": "Li on C's site in 4H-SiC, at each charge, as a scatterer of heat", "what_changes": "the charge", "about": "These values are gathered from the members' own records, and the series may have further members that aren't given here. A pair of members is compared in the methods that have both. The methods disagree on it if two put it in opposite orders, each by more than any stated margin, and it's otherwise too close to tell if one is within that margin. Signs are counted likewise. A percentage is null where the mean size is within the margin. Agreement between methods doesn't show that they're right.", "quantities": [{"quantity": "the thermal resistivity that 1e20 defects per cm³ add at 300 K, in m K/kW", "methods_and_checks": ["Each value is from VASP's force constants in that method, our T-matrix for one defect, and phono3py's Boltzmann equation, with our own sum over the three lowest branches. HSE06 and PBEsol take part of their force constants from r²SCAN, so the three aren't independent. Scattering by free carriers is left out, and for dopants that give them the measured added resistivity is typically four times r²SCAN's. For other impurities r²SCAN's is typically off by a factor of 1.6, either way. Both missed our pass mark of 1.5. Defects nearly always lower the conductivity, so the tally of signs says little here."], "members": [{"member": "a charge of +3", "note": "It's at 2a (0, 0, 0.1874). In r²SCAN the guest has moved 1.7 Å off the site of the C that it replaces, so it isn't a plain substitution, and is more like an interstitial beside a vacancy.", "r²SCAN": 4.02, "HSE06": 3.99, "PBEsol": 4.46}, {"member": "a charge of +1", "note": "It's at 2a (0, 0, 0.1874). In r²SCAN the guest has moved 1.8 Å off the site of the C that it replaces, so it isn't a plain substitution, and is more like an interstitial beside a vacancy.", "r²SCAN": 5.31, "HSE06": 4.91, "PBEsol": 6.0}, {"member": "a charge of −1", "note": "It's at 2a (0, 0, 0.1874). In r²SCAN the guest has moved 1.5 Å off the site of the C that it replaces, so it isn't a plain substitution, and is more like an interstitial beside a vacancy.", "r²SCAN": 2.92, "HSE06": 2.87, "PBEsol": 3.38}], "agreement": {"all methods": {"on_each_member's_sign": {"agree": 3, "disagree": 0}, "on_each_pair's_order": {"agree": 3, "disagree": 0}}, "HSE06 against r²SCAN": {"on_each_member's_sign": {"agree": 3, "disagree": 0}, "on_each_pair's_order": {"agree": 3, "disagree": 0}, "mean_difference": -0.16, "mean_absolute_difference_as_percent_of_the_mean_size": 3.9, "mean_absolute_difference_in_changes_between_members_as_percent_of_their_mean_size": 15.5}, "PBEsol against r²SCAN": {"on_each_member's_sign": {"agree": 3, "disagree": 0}, "on_each_pair's_order": {"agree": 3, "disagree": 0}, "mean_difference": 0.53, "mean_absolute_difference_as_percent_of_the_mean_size": 13.0, "mean_absolute_difference_in_changes_between_members_as_percent_of_their_mean_size": 10.5}}}, {"quantity": "the fall in the conductivity, as a mean over directions, at 300 K with 1e20 defects per cm³, in per cent", "methods_and_checks": ["Each value is from VASP's force constants in that method, our T-matrix for one defect, and phono3py's Boltzmann equation, with our own sum over the three lowest branches. HSE06 and PBEsol take part of their force constants from r²SCAN, so the three aren't independent. Scattering by free carriers is left out, and for dopants that give them the measured added resistivity is typically four times r²SCAN's. For other impurities r²SCAN's is typically off by a factor of 1.6, either way. Both missed our pass mark of 1.5. Defects nearly always lower the conductivity, so the tally of signs says little here."], "members": [{"member": "a charge of +3", "note": "It's at 2a (0, 0, 0.1874). In r²SCAN the guest has moved 1.7 Å off the site of the C that it replaces, so it isn't a plain substitution, and is more like an interstitial beside a vacancy.", "r²SCAN": 62.4, "HSE06": 64.4, "PBEsol": 64.9}, {"member": "a charge of +1", "note": "It's at 2a (0, 0, 0.1874). In r²SCAN the guest has moved 1.8 Å off the site of the C that it replaces, so it isn't a plain substitution, and is more like an interstitial beside a vacancy.", "r²SCAN": 68.6, "HSE06": 69.0, "PBEsol": 71.3}, {"member": "a charge of −1", "note": "It's at 2a (0, 0, 0.1874). In r²SCAN the guest has moved 1.5 Å off the site of the C that it replaces, so it isn't a plain substitution, and is more like an interstitial beside a vacancy.", "r²SCAN": 54.6, "HSE06": 56.5, "PBEsol": 58.4}], "agreement": {"margin": 1.0, "all methods": {"on_each_member's_sign": {"agree": 3, "disagree": 0}, "on_each_pair's_order": {"agree": 3, "disagree": 0}}, "HSE06 against r²SCAN": {"on_each_member's_sign": {"agree": 3, "disagree": 0}, "on_each_pair's_order": {"agree": 3, "disagree": 0}, "mean_difference": 1.43, "mean_absolute_difference_as_percent_of_the_mean_size": 2.3, "mean_absolute_difference_in_changes_between_members_as_percent_of_their_mean_size": 11.4}, "PBEsol against r²SCAN": {"on_each_member's_sign": {"agree": 3, "disagree": 0}, "on_each_pair's_order": {"agree": 3, "disagree": 0}, "mean_difference": 3.0, "mean_absolute_difference_as_percent_of_the_mean_size": 4.8, "mean_absolute_difference_in_changes_between_members_as_percent_of_their_mean_size": 9.3}}}, {"quantity": "the guest's mean stiffness against being moved alone, as a change in per cent from that of the atom that it replaces", "methods_and_checks": ["Each value is from VASP's force constants in that method, our T-matrix for one defect, and phono3py's Boltzmann equation, with our own sum over the three lowest branches. HSE06 and PBEsol take part of their force constants from r²SCAN, so the three aren't independent. Scattering by free carriers is left out, and for dopants that give them the measured added resistivity is typically four times r²SCAN's. For other impurities r²SCAN's is typically off by a factor of 1.6, either way. Both missed our pass mark of 1.5."], "members": [{"member": "a charge of +3", "note": "It's at 2a (0, 0, 0.1874). In r²SCAN the guest has moved 1.7 Å off the site of the C that it replaces, so it isn't a plain substitution, and is more like an interstitial beside a vacancy.", "r²SCAN": -57.0, "HSE06": -58.0, "PBEsol": -57.0}, {"member": "a charge of +1", "note": "It's at 2a (0, 0, 0.1874). In r²SCAN the guest has moved 1.8 Å off the site of the C that it replaces, so it isn't a plain substitution, and is more like an interstitial beside a vacancy.", "r²SCAN": -52.0, "HSE06": -53.0, "PBEsol": -52.0}, {"member": "a charge of −1", "note": "It's at 2a (0, 0, 0.1874). In r²SCAN the guest has moved 1.5 Å off the site of the C that it replaces, so it isn't a plain substitution, and is more like an interstitial beside a vacancy.", "r²SCAN": -61.0, "HSE06": -63.0, "PBEsol": -61.0}], "agreement": {"margin": 2.0, "all methods": {"on_each_member's_sign": {"agree": 3, "disagree": 0}, "on_each_pair's_order": {"agree": 3, "disagree": 0}}, "HSE06 against r²SCAN": {"on_each_member's_sign": {"agree": 3, "disagree": 0}, "on_each_pair's_order": {"agree": 3, "disagree": 0}, "mean_difference": -1.33, "mean_absolute_difference_as_percent_of_the_mean_size": 2.4, "mean_absolute_difference_in_changes_between_members_as_percent_of_their_mean_size": 11.1}, "PBEsol against r²SCAN": {"on_each_member's_sign": {"agree": 3, "disagree": 0}, "on_each_pair's_order": {"agree": 3, "disagree": 0}, "mean_difference": 0.0, "mean_absolute_difference_as_percent_of_the_mean_size": 0.0, "mean_absolute_difference_in_changes_between_members_as_percent_of_their_mean_size": 0.0}}}]}